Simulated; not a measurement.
{"formula": "CrSi2", "space_group": "P6_222", "property": "relaxed structure and ground state", "method": {"name": "BEEF-vdW", "program": "VASP 6.6.1", "in_general": "The crystal is relaxed with density functional theory in VASP, a plane-wave PAW code, using BEEF-vdW, a nonlocal van der Waals functional that was trained on molecules, solids and surfaces, with spin. DFT starts from a learned potential's guess (PET-MAD or PET-OMat) where that lies near the starting structure, and from the starting structure too where the guess goes far. A few collinear magnetic orders are tried wherever a moment survives, and the relaxation keeps the starting symmetry unless such an order lowers it. All this is at 0 K, for perfectly ordered crystals, without zero-point energy, spin–orbit coupling or a Hubbard U. VASP gives the energies, forces and stresses, and our own optimiser moves the atoms and the cell, with the stress corrected for the finite cutoff."}, "structure": {"cell": {"a": 4.397, "c": 6.348}, "sites": [["Cr", "3c", 0.5, 0, 0], ["Si", "6i", 0.1659, 0.3318, 0]], "relaxed_in": "BEEF-vdW", "starting_structure": "a measured one from the Crystallography Open Database", "before_relaxation": {"space_group": "P6_222", "cell": {"a": 4.422, "c": 6.351}, "sites": [["Cr", "3c", 0.5, 0, 0], ["Si", "6i", 0.1667, 0.3334, 0]]}}, "values": {"volume_Å3_per_atom": 11.81, "density_g_per_cm3": 5.07, "formation_energy_eV_per_atom": -0.338, "band_gap_eV": 0.38, "least_direct_gap_eV": 0.56, "magnetic_order": "none"}, "measured": ["Measured at an unlisted temperature: a = 4.422 Å and c = 6.351 Å (Arkiv foer Kemi, Mineralogi och Geologi, A 11, 1, 1934; COD 1010033). Cells that old were often given in kX units, and so may be 0.2% too short. The relaxed volume is 1.2% smaller. In the measured cell, the relaxed fractional coordinates put every atom within 0.01 Å of its measured place."], "notes_on_the_results": {"notes": ["Relaxed CrSi₂: space group P6_222, 9 atoms in the primitive cell, 11.81 Å³ per atom, 5.07 g/cm³", "Neighbours: Cr has 10 Si (4 at 2.47 and 6 at 2.54 Å) and 4 Cr at 3.05 Å. Si has 5 Si (2 at 2.46, 1 at 2.53 and 2 at 2.54 Å) and 5 Cr (2 at 2.47 and 3 at 2.54 Å).", "Formation energy: −0.338 eV per atom, from antiferromagnetic bcc Cr (space group Im-3m) and Si (space group Fd-3m).", "Magnetism: no moments survive from a start with parallel spins.", "Band gap (BEEF-vdW): 0.38 eV, indirect, from L to M. The least direct gap is 0.56 eV, at L."]}, "run_times": {"this_calculation": ["VASP, BEEF-vdW single point, 3 runs (9 atoms): from 36 s (48 k-points, spin-polarised, light settings) to 49 s (288 k-points) on 16 vCPUs, summing to 2.1 min.", "The learned potential PET-OMat, finite-difference Hessian to precondition DFT's relaxation (9 atoms): 10 s on 4 vCPUs (Intel Xeon).", "VASP, BEEF-vdW relaxation (9 atoms, 108 k-points, 3 steps): 74 s on 16 vCPUs (AMD EPYC).", "VASP, BEEF-vdW single point with band energies (9 atoms, 245 k-points, bands at 131 k-points): 83 s on 16 vCPUs (AMD EPYC).", "Together these used 76 vCPU-minutes."]}}